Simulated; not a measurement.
{"formula": "Pd6Sb2Se", "space_group": "P-62m", "property": "relaxed structure and formation energy", "method": {"name": "r²SCAN", "program": "dft", "known_error": "On compounds other than oxides and halides in our tests, it missed measured formation enthalpies by 0.06 eV per atom and volumes by 1.6% on average. Its competing phases and elements may have used any of our builds. Put on one zero, their energies agreed within 0.13 meV per atom in nine of ten, but about one magnetic run in fifty ended in another state."}, "notes": ["A learned potential took the relaxation's first steps, and DFT finished it. No distortion of lower symmetry was looked for, except any that an order of spins or orbitals brings, so the crystal may be unstable against one.", "The values with spin–orbit coupling rest on a further run, with no atom moved. All the others leave it out.", "The hull is built from a list of measured and predicted phases of these elements, in the same method. Most of those were relaxed by a learned potential and then loosely by DFT, which in a few left the potential's cell as it was.", "In our tests the cohesive energies of 22 transition metals missed by 0.4 eV per atom on average, and a compound carries its elements' errors in proportion.", "The states at the Fermi level are averaged over about 0.1 eV.", "A label such as Pd1 counts that element's sites, in the structure's order.", "The formation energy is relative to fcc Pd (ferromagnetic in r²SCAN, unlike the real metal; the moments lower that metal by about 10 meV per Pd atom), rhombohedral Sb and trigonal Se.", "Our list of phases has no other structure of this formula, so none was compared."], "structure": {"cell": {"a": 7.348, "c": 3.272}, "sites": [["Pd", "3f", 0.2856, 0, 0], ["Pd", "3g", 0.6201, 0, 0.5], ["Sb", "2c", "1/3", "2/3", 0], ["Se", "1b", 0, 0, 0.5]], "relaxed_in": "r²SCAN", "before_relaxation": {"source": "a calculated one from the Alexandria database", "space_group": "P-62m", "cell": {"a": 7.431, "c": 3.265}, "sites": [["Pd", "3f", 0.2866, 0, 0], ["Pd", "3g", 0.6235, 0, 0.5], ["Sb", "2c", "1/3", "2/3", 0], ["Se", "1b", 0, 0, 0.5]]}}, "values": {"formation_energy_eV_per_atom": -0.322, "energy_above_hull_meV_per_atom": 116, "cohesive_energy_eV_per_atom": 3.9, "band_gap_eV": 0.0, "states_at_fermi_level_per_eV_per_atom": 0.65, "unenhanced_sommerfeld_coefficient_mJ_per_K2_per_mol_of_atoms": 1.53, "density_g_per_cm3": 10.43, "volume_Å3_per_atom": 17.0, "magnetic_order": "none", "formation_energy_with_spin_orbit_eV_per_atom": -0.314, "band_gap_with_spin_orbit_eV": 0.0, "states_at_fermi_level_with_spin_orbit_per_eV_per_atom": 0.65, "dimensions_of_bonding": 3, "is_polar": false, "nearest_neighbours_Å": {"Pd–Sb": 2.64, "Pd–Se": 2.66}, "neighbours": {"Pd1": "2 Sb at 2.64 Å, 2 Se at 2.66 Å and 8 Pd (2 at 2.95, 4 at 3.00 and 2 at 3.27 Å)", "Pd2": "1 Se at 2.79 Å, 4 Sb at 2.82 Å and 8 Pd (2 at 2.95, 4 at 3.00 and 2 at 3.27 Å)", "Sb": "9 Pd (3 at 2.64 and 6 at 2.82 Å)", "Se": "9 Pd (6 at 2.66 and 3 at 2.79 Å)"}, "shortest_distances_of_other_pairs_Å": {"Sb–Sb": 3.27}, "lowest_mixture_of_other_formulas": [{"formula": "Pd8Sb3", "space_group": "R-3c", "share_of_atoms": 0.764, "formation_energy_eV_per_atom": -0.45, "structure_is_from": "the Materials Project"}, {"formula": "PdSe", "space_group": "P4_2/m", "share_of_atoms": 0.194, "formation_energy_eV_per_atom": -0.389, "structure_is_from": "the Materials Project"}, {"formula": "PdSbSe", "space_group": "P2_13", "share_of_atoms": 0.042, "formation_energy_eV_per_atom": -0.442, "structure_is_from": "the Materials Project"}], "energy_above_that_mixture_meV_per_atom": 116}, "notes_on_the_results": {"notes": ["No lower state came from starting with parallel spins."]}, "run_times": {"relaxation_and_ground_state": ["The learned potential PET-MAD, first guess at the structure, which DFT may not use (9 atoms): 13 s on 4 vCPUs (Intel Xeon).", "r²SCAN single point, 5 runs (9 atoms): from 15 s (275 k-points, light settings) to 38 s (735 k-points) on 4 vCPUs (Intel Xeon), summing to 2.2 min.", "r²SCAN relaxation (9 atoms, 275 k-points, 5 steps): 37 s on 4 vCPUs (Intel Xeon).", "r²SCAN single point with band energies (9 atoms, 324 k-points, bands at 144 k-points): 20 s on 16 vCPUs (Intel Xeon).", "r²SCAN single point with density of states (9 atoms, 144 k-points, 1,152-point k-mesh for the density of states): 28 s on 4 vCPUs (Intel Xeon).", "r²SCAN+SOC single point with density of states (9 atoms, 144 k-points, 1,152-point k-mesh for the density of states): 18 s on 16 vCPUs (AMD EPYC).", "Together these used 24 vCPU-minutes."]}}